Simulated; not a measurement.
{"what": "the Ge 2p XPS line, atom by atom", "series": ["the Ge 2p line in this stack, by the atom's bonds and depth, with typical atoms of the commonest and the most unlike bondings", "the Ge 2p line of Ge in each bonding at an interface, from that of the Ge there, by the stack"], "stack": "Al₂O₃ on Ge(001)", "model": "The clean cell has 242 atoms and is 11.4 × 11.4 Å in the plane. It repeats 17 Å of Ge and 13 Å of amorphous Al₂O₃, with no vacuum. The cell is a periodic stack of 17 Å of Ge(001), at its own r²SCAN lattice in the plane, and 13 Å of amorphous Al₂O₃, of about 3.1 g/cm³. The channel's two faces have 25 Ge–O and 4 Ge–H bonds, and 2 Ge–Ge between their own atoms. The film has just enough oxygen to close every shell. The learned potentials NEP89 and PET-MAD melted the film and cooled it over about 140 ps, with restraints that kept the faces' chosen bonds, the layers and a small dipole, and kept it from crystallising. It was chosen from several such quenches for a clean gap and a weak field in the channel, in r²SCAN. r²SCAN made and undid 12 defects in it, to let it settle, and relaxed its atoms and its period. A real interface has many local structures, and this is only one model. ", "method": "XPS binding energies by ΔSCF in VASP 6.6.1, with plane waves to 420 eV and PAW potentials, in the screened hybrid HSE06, the meta-GGA r²SCAN and the GGA PBEsol, each self-consistent. A binding energy is the total energy with one core electron taken from one atom, less the ground state's, with the atoms held. The valence electrons relax about the hole. The hole is spherical and has no spin, and the other core electrons are frozen, so there are no multiplets, spin–orbit splittings, satellites or widths. The structures were relaxed beforehand in our DFT code's HSE06. The runs have the one k-point (¼, ¼, ¼). The electron leaves the cell, and the hole's periodic images are removed by this study's own solution of Komsa and Pasquarello's model, with the layers' calculated optical permittivities. That leaves a lone hole at its nearest interface, with the thick layer on each side going on for ever, and with any layer of under 8.5 Å between them as it is. No layer has free carriers. The PAW files are Al_GW, Ge_d_GW, H and O. VASP's warning from BRMIX comes once, as a charged cell's run starts from neutral atoms' densities, and is harmless there. Where mixing didn't settle, a run went on by direct minimisation, and any error from FEXCP is that first try's.", "known_errors": "Against measurements, this study's HSE06 values (r²SCAN's at metals) were off on average by 0.32 eV (28.4%) in 55 shifts of atoms at interfaces or defects (with the right sign in 50 of the 51 of 0.3 eV or more), 0.33 eV (12.1%) in 16 shifts between layers (with the right sign in 16 of the 16 of 0.3 eV or more) and 0.42 eV (42% of a typical shift of 1 eV) in 38 lines counted from another element's or from a metal's Fermi level. Our marks are 25% with nine right signs in ten for each of the first two groups, and 0.5 eV for the third. By those, the first misses. Without GeO₂'s values, whose miss led us to change Ge's PAW file, the first group was 0.29 eV (26.6%) off, and the first misses. 49 more measured values have no calculated one. A measured peak's assignment to a bonding is itself often inferred, and some were measured on another shell, as Ga's and Ge's 3d. Of the shifts in the first two groups, Ge's 5 were 0.70 eV (39%) off, too small. As a test of the frozen core, HSE06's shifts between gas molecules were set against all-electron ΔSCF in PySCF: Ge 2p was, on average over 4 shifts, 0.04 eV (1%) too large. In r²SCAN, a cell of twice the area moved six shifts in three clean stacks by up to 0.04 eV (4% of a shift of 1 eV), and a 4 × 4 mesh of k-points by up to 0.01. A shift between two layers includes this model's interface dipole. Its error can only be judged from the band offsets, which have the functional's own error too. In our DFT code's HSE06 its barrier for holes from Ge into amorphous Al₂O₃, as a mean over its interfaces, is 0.90 eV (28%) under one laboratory's measurement.", "conventions": "A shift is positive where the binding energy is higher, and counts from a layer's mean line in the clean stack: Ge 2p from that of the Ge. A mean line is that of the layer's regular inner atoms, with their mean initial state and the mean screening of up to three of them. A shift's initial-state part is that of the core's Kohn–Sham level in the ground state, and its final-state part is the rest, which comes from how the hole is screened. Each binding energy is calculated as a difference from the same line in a gas. A shift uses no measured value. The valence edge of Ge is its bulk's, at the layer's middle in the clean stack, in each functional's own bands, and a crystal's includes spin–orbit coupling. Its distance from this cell's last filled level is our DFT code's, with r²SCAN's for PBEsol. A measurement from the Fermi level is higher by that level's height over the edge. An IAO charge is an atom's charge in our DFT code's intrinsic atomic orbitals, in HSE06, without the hole. Atoms keep their numbers in the clean stack. A depth counts from the plane that divides two layers, which an interface's own atoms can lie on either side of. Interface 1 is the upper (001) face of Ge under Al₂O₃. Interface 2 is the lower (001) face of Ge under Al₂O₃.", "mean_lines": [{"line": "Ge 2p", "layer": "Ge", "inner_atoms": 64, "of_which_a_hole_counts_in_the_mean": 1, "shift_eV": "the zero", "Ge 2p binding energy from the valence edge of Ge, less that of gaseous GeH₄ from the vacuum, eV": {"HSE06": -7.52, "r²SCAN": -7.44, "PBEsol": -7.23}, "standard_deviation_of_their_initial_state_shifts_in_PBEsol_eV": 0.06, "slope_of_the_layer's_initial_state_shifts_along_z_in_PBEsol_eV_per_nm": 0.0, "part of the line that is screening by the other layers, in the continuum model, eV": 0.02}], "atoms_with_a_hole": [{"atom": "Ge91", "place": "0.9 Å into the Ge from interface 1", "bonds_angstrom": {"H102": 1.54, "O99": 1.877, "Ge81": 2.414, "Ge88": 2.414}, "iao_charge": 0.47, "Ge 2p shift, eV": {"HSE06": 0.84, "r²SCAN": 0.82, "PBEsol": 0.7}, "parts_of_PBEsol's_shift_eV": {"initial_state": 0.26, "final_state": 0.44}}, {"atom": "Ge93", "place": "0.7 Å into the Ge from interface 1", "bonds_angstrom": {"H104": 1.517, "Ge87": 2.408, "Ge82": 2.411, "Ge94": 2.502}, "iao_charge": 0.1, "Ge 2p shift, eV": {"HSE06": -0.4, "r²SCAN": -0.4, "PBEsol": -0.39}, "parts_of_PBEsol's_shift_eV": {"initial_state": -0.46, "final_state": 0.07}}, {"atom": "Ge94", "place": "0.3 Å into the Ge from interface 1", "bonds_angstrom": {"O105": 1.851, "O131": 1.961, "Ge85": 2.487, "Ge93": 2.502, "Ge86": 2.658}, "iao_charge": 0.72, "Ge 2p shift, eV": {"HSE06": 0.61, "r²SCAN": 0.56, "PBEsol": 0.48}, "parts_of_PBEsol's_shift_eV": {"initial_state": 0.09, "final_state": 0.39}}, {"atom": "Ge89", "place": "0.1 Å into the Ge from interface 1", "bonds_angstrom": {"O100": 1.722, "O97": 1.962, "Ge83": 2.555, "Ge86": 2.576}, "iao_charge": 0.9, "Ge 2p shift, eV": {"HSE06": 0.99, "r²SCAN": 0.93, "PBEsol": 0.8}, "parts_of_PBEsol's_shift_eV": {"initial_state": 0.27, "final_state": 0.53}}, {"atom": "Ge4", "place": "0.3 Å into the Ge from interface 2", "bonds_angstrom": {"H114": 1.504, "O110": 1.797, "Ge10": 2.473, "Ge15": 2.488}, "iao_charge": 0.64, "Ge 2p shift, eV": {"HSE06": 0.34, "r²SCAN": 0.34, "PBEsol": 0.26}, "parts_of_PBEsol's_shift_eV": {"initial_state": -0.18, "final_state": 0.44}}, {"atom": "Ge3", "place": "0.7 Å into the Ge from interface 2", "bonds_angstrom": {"O113": 1.748, "Ge12": 2.443, "Ge11": 2.454, "Ge6": 2.477}, "iao_charge": 0.53, "Ge 2p shift, eV": {"HSE06": 0.21, "r²SCAN": 0.2, "PBEsol": 0.16}, "parts_of_PBEsol's_shift_eV": {"initial_state": -0.15, "final_state": 0.31}}, {"atom": "Ge13", "place": "1.8 Å into the Ge from interface 2", "bonds_angstrom": {"Ge5": 2.463, "Ge18": 2.468, "Ge21": 2.48, "Ge2": 2.497}, "iao_charge": -0.1, "Ge 2p shift, eV": {"HSE06": -0.06, "r²SCAN": -0.08, "PBEsol": -0.08}, "parts_of_PBEsol's_shift_eV": {"initial_state": -0.08, "final_state": 0.0}}, {"atom": "Ge47", "place": "7.6 Å into the Ge from interface 2", "bonds_angstrom": {"Ge52": 2.443, "Ge39": 2.449, "Ge36": 2.455, "Ge55": 2.47}, "iao_charge": 0.0, "Ge 2p shift, eV": {"HSE06": 0.0, "r²SCAN": 0.0, "PBEsol": 0.01}, "parts_of_PBEsol's_shift_eV": {"initial_state": 0.01, "final_state": 0.0}}], "agreement_of_the_functionals_on_those_shifts": {"margin": 0.1, "all methods": {"on_each_atom's_sign": {"agree": 6, "disagree": 0, "too_close_to_tell": 2}, "on_each_pair's_order": {"agree": 25, "disagree": 0, "too_close_to_tell": 3}}, "r²SCAN against HSE06": {"on_each_atom's_sign": {"agree": 6, "disagree": 0, "too_close_to_tell": 2}, "on_each_pair's_order": {"agree": 27, "disagree": 0, "too_close_to_tell": 1}, "mean_difference": -0.02, "mean_absolute_difference_as_percent_of_the_mean_size": 4.6, "mean_absolute_difference_in_changes_between_atoms_as_percent_of_their_mean_size": 4.6}, "PBEsol against HSE06": {"on_each_atom's_sign": {"agree": 6, "disagree": 0, "too_close_to_tell": 2}, "on_each_pair's_order": {"agree": 25, "disagree": 0, "too_close_to_tell": 3}, "mean_difference": -0.0737, "mean_absolute_difference_as_percent_of_the_mean_size": 18.3, "mean_absolute_difference_in_changes_between_atoms_as_percent_of_their_mean_size": 15.5}}, "PBEsol's initial-state shifts of all the Ge atoms, with no hole": [{"layer": "Ge", "bonded_to": "four Ge", "atoms": 80, "mean_eV": -0.02, "range_eV": [-0.33, 0.15]}, {"layer": "Ge", "bonded_to": "three Ge and one H", "atoms": 2, "mean_eV": -0.37, "range_eV": [-0.46, -0.29]}, {"layer": "Ge", "bonded_to": "three Ge and one O", "atoms": 1, "mean_eV": -0.15}, {"layer": "Ge", "bonded_to": "three Ge and two O", "atoms": 1, "mean_eV": 0.09}, {"layer": "Ge", "bonded_to": "two Ge, one H and one O", "atoms": 2, "mean_eV": 0.04, "range_eV": [-0.18, 0.26]}, {"layer": "Ge", "bonded_to": "two Ge and two O", "atoms": 10, "mean_eV": 0.25, "range_eV": [-0.28, 0.44]}], "median minutes for one hole on 32 CPUs, with each functional starting from the last one's orbitals": {"PBEsol": 6.3, "r²SCAN": 8.4, "HSE06": 63.0}, "run_times": ["single points of the ground state in VASP, in PBEsol, then r²SCAN, then HSE06 (242 atoms): 6,509 s on 32 vCPUs (Intel Xeon).", "single points with a core hole in VASP, in PBEsol, then r²SCAN, then HSE06, 8 runs (242 atoms): 3,804 to 12,195 s each on 32 vCPUs (AMD EPYC, Intel Xeon)."]}